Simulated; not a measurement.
{"material": "amorphous Si₀.₈Nb₀.₂O₂.₁ on 4H-SiC", "family": "amorphous insulators on GaN and silicon carbide", "design": {"channel": "4H-SiC", "host": "Si", "guest": "Nb", "share": 0.2, "nitrogen": 0}, "what": "one cell of amorphous Si₀.₈Nb₀.₂O₂.₁", "formula": "Nb8O84Si32", "method": "Quenched from the melt with the learned potential PET-MAD, which also gave the vibrations, and relaxed with its cell in r²SCAN (our DFT code). The gap with vibrations is from one snapshot, so its difference from the gap at rest is noisy. A gap is at Γ. It passes over one filled level for every 20 anions, and up to as many empty ones that are spread over fewer than ten atoms. The optical permittivity is from r²SCAN in VASP.", "check_against_measurements": {"summary": "Barriers for holes were compared with 18 photoemission values from three groups, mostly of simple oxides on GaN. A change of insulator within one group's values was 0.63 eV off, against 1.03 eV for predicting no change, but among the metal oxides alone it was hardly better than predicting no change. Barriers for electrons failed the same check (1.6 eV off, no better than no change), and oxynitrides, the interface's own dipole and the other properties are unchecked.", "properties": {"barrier for holes": {"bar": "missed, with an error in a change of 0.63 eV, where 0.5 was allowed and predicting no change gives 1.03", "least_change_taken_as_resolved": "0.65 eV"}}, "failed": {"barrier for electrons": "an error in a change of 1.63 eV, against a bar of 0.50 and 1.60 for predicting no change"}}, "known_limit": "Against 12 measured cases on GaN and SiC, ten of this method's conduction edges were within about 0.8 eV, as often high as low. MgO's was about 3 eV too low, and that of an oxide of Al and Ti 1.5 eV too high. So a change in the barrier for electrons between insulators was no better than predicting none.", "caveats": ["By our own rule, a cell is partly crystallised if its cations' strongest Bragg peak is over half a perfect crystal's. Glassy ones have 0.15 to 0.4 of it, and some lie between.", "The hybrid's gaps of these glasses can miss those of real films by about 2 eV either way. Silica's is 9.9 eV against a measured 8.9 (Afanas'ev and Stesmans, 2000), and MgO's barriers on GaN are 2.3 eV for holes and 0.1 for electrons, against a measured 1.2 and 2.8 (Supardan and colleagues, 2019)."], "quench_ps": 13.8, "partly_crystallised": false, "density_g_cm3": 2.617, "optical_permittivity_zz": 2.487, "gap_ev": {"r2scan": 4.069, "hse06": 5.229, "dielectric_dependent_pbe0": 7.503, "dielectric_dependent_pbe0_with_vibrations": 7.409}, "cations": {"Nb": {"anions_around": 5.5, "median_bond_angstrom": 1.938}, "Si": {"anions_around": 4.031, "median_bond_angstrom": 1.621}}, "largest_force_left_ev_angstrom": 0.034, "structure_from_learned_potential": {"lattice_angstrom": [[12.375, 0.0, 0.0], [0.0, 12.375, 0.0], [0.0, 0.0, 12.375]], "sites_fractional": [["O", 0.7112, 0.4346, 0.2361], ["O", 0.9661, 0.7337, 0.422], ["O", 0.0978, 0.5354, 0.1188], ["O", 0.6259, 0.291, 0.0977], ["Si", 0.6564, 0.4325, 0.6926], ["O", 0.3215, 0.8036, 0.0479], ["Si", 0.1814, 0.598, 0.4553], ["O", 0.8604, 0.3203, 0.569], ["Nb", 0.128, 0.6786, 0.789], ["O", 0.4777, 0.7532, 0.4449], ["O", 0.3767, 0.4647, 0.6057], ["O", 0.1406, 0.1453, 0.0054], ["Si", 0.425, 0.4617, 0.728], ["O", 0.7876, 0.9681, 0.6917], ["Si", 0.1082, 0.2775, 0.0161], ["O", 0.4304, 0.2118, 0.7217], ["Si", 0.6195, 0.4135, 0.1461], ["Nb", 0.7649, 0.9869, 0.0191], ["Si", 0.2488, 0.1626, 0.5348], ["Si", 0.4062, 0.809, 0.1496], ["O", 0.938, 0.3791, 0.7565], ["O", 0.8324, 0.4441, 0.4036], ["Si", 0.0232, 0.0748, 0.4601], ["Si", 0.8468, 0.1516, 0.2933], ["O", 0.2365, 0.9729, 0.9448], ["Si", 0.1415, 0.9411, 0.2891], ["O", 0.5474, 0.146, 0.448], ["O", 0.5337, 0.2275, 0.913], ["Nb", 0.5902, 0.6788, 0.794], ["O", 0.1715, 0.5345, 0.8214], ["O", 0.3304, 0.1264, 0.4409], ["Si", 0.5965, 0.1908, 0.0221], ["O", 0.9334, 0.456, 0.2225], ["O", 0.5181, 0.7457, 0.1173], ["O", 0.6976, 0.2867, 0.4353], ["O", 0.2816, 0.0911, 0.6412], ["Si", 0.675, 0.1594, 0.4477], ["Si", 0.3176, 0.4022, 0.5047], ["O", 0.073, 0.972, 0.3993], ["O", 0.7179, 0.8893, 0.9251], ["O", 0.7073, 0.6619, 0.9238], ["O", 0.9512, 0.139, 0.3698], ["Si", 0.8544, 0.2955, 0.6972], ["Si", 0.8338, 0.0725, 0.6282], ["O", 0.3168, 0.0904, 0.1044], ["O", 0.9787, 0.6061, 0.8309], ["O", 0.35, 0.8386, 0.831], ["O", 0.7028, 0.9039, 0.1247], ["O", 0.3382, 0.4081, 0.8133], ["O", 0.7291, 0.6763, 0.1082], ["O", 0.0762, 0.0151, 0.1867], ["Si", 0.2728, 0.8466, 0.935], ["O", 0.5418, 0.7585, 0.9089], ["O", 0.6958, 0.7712, 0.7312], ["O", 0.2716, 0.29, 0.552], ["O", 0.8009, 0.4877, 0.9083], ["O", 0.3457, 0.8615, 0.6062], ["O", 0.2608, 0.6978, 0.7138], ["O", 0.8647, 0.0892, 0.1761], ["O", 0.4415, 0.5786, 0.331], ["O", 0.6534, 0.4953, 0.0505], ["Si", 0.2067, 0.4611, 0.1206], ["Si", 0.4065, 0.4623, 0.2853], ["O", 0.1008, 0.6277, 0.5534], ["O", 0.7342, 0.1169, 0.5559], ["Si", 0.0367, 0.7142, 0.3129], ["O", 0.1187, 0.6157, 0.3418], ["O", 0.7368, 0.1038, 0.3445], ["Nb", 0.6445, 0.7728, 0.0362], ["O", 0.1216, 0.1474, 0.5071], ["O", 0.5369, 0.3937, 0.7192], ["O", 0.8437, 0.8013, 0.5828], ["O", 0.1662, 0.7709, 0.9032], ["O", 0.6913, 0.549, 0.7443], ["O", 0.8859, 0.5667, 0.0545], ["O", 0.4875, 0.0183, 0.614], ["O", 0.1439, 0.3411, 0.9078], ["O", 0.2685, 0.4805, 0.0054], ["Si", 0.8297, 0.4039, 0.2789], ["Si", 0.4298, 0.057, 0.1591], ["Si", 0.7405, 0.8548, 0.6417], ["Si", 0.2624, 0.0925, 0.9887], ["O", 0.8418, 0.2757, 0.261], ["O", 0.8678, 0.1671, 0.7155], ["O", 0.7071, 0.1246, 0.9898], ["Nb", 0.8729, 0.5176, 0.7838], ["Si", 0.7582, 0.5713, 0.0127], ["O", 0.9397, 0.0431, 0.5567], ["Nb", 0.959, 0.7005, 0.5734], ["O", 0.3594, 0.7551, 0.2578], ["O", 0.6421, 0.8743, 0.5573], ["Si", 0.4436, 0.0866, 0.3934], ["O", 0.1654, 0.3345, 0.1179], ["O", 0.5006, 0.4232, 0.2018], ["O", 0.4633, 0.9583, 0.4109], ["Nb", 0.4888, 0.8769, 0.537], ["Si", 0.9709, 0.5584, 0.151], ["O", 0.3904, 0.3868, 0.3938], ["Si", 0.433, 0.1764, 0.8487], ["O", 0.2152, 0.4734, 0.4674], ["O", 0.9616, 0.6705, 0.2164], ["O", 0.4497, 0.1206, 0.2686], ["O", 0.4271, 0.0464, 0.8158], ["O", 0.4886, 0.7587, 0.6901], ["O", 0.2922, 0.4731, 0.2181], ["O", 0.2627, 0.9663, 0.2807], ["Si", 0.2328, 0.4397, 0.8855], ["O", 0.4699, 0.5751, 0.779], ["O", 0.9237, 0.9955, 0.9956], ["O", 0.0985, 0.8185, 0.2669], ["Si", 0.3909, 0.6927, 0.369], ["O", 0.2875, 0.6743, 0.4474], ["O", 0.0364, 0.7598, 0.6975], ["Si", 0.7685, 0.3777, 0.4946], ["Nb", 0.9933, 0.0879, 0.0899], ["O", 0.8854, 0.5843, 0.6322], ["O", 0.4499, 0.93, 0.1627], ["O", 0.524, 0.0996, 0.0777], ["Si", 0.4053, 0.0831, 0.6875], ["O", 0.9854, 0.2419, 0.0498], ["O", 0.6839, 0.4469, 0.5652], ["O", 0.321, 0.186, 0.9183], ["O", 0.7379, 0.3401, 0.7399], ["Si", 0.3598, 0.7857, 0.7114]]}, "structure_after_r2scan": {"lattice_angstrom": [[11.986, -0.254, 0.055], [-0.254, 12.611, 0.15], [0.055, 0.15, 12.542]], "sites_fractional": [["O", 0.7175, 0.4294, 0.2318], ["O", 0.9499, 0.7151, 0.4149], ["O", 0.1056, 0.5393, 0.1078], ["O", 0.6294, 0.2869, 0.0996], ["Si", 0.6502, 0.4363, 0.6848], ["O", 0.3169, 0.8128, 0.0443], ["Si", 0.1767, 0.5897, 0.4486], ["O", 0.8598, 0.3261, 0.5686], ["Nb", 0.1192, 0.6786, 0.7967], ["O", 0.4799, 0.7572, 0.437], ["O", 0.3657, 0.4777, 0.5987], ["O", 0.1453, 0.1475, 0.0136], ["Si", 0.4142, 0.4685, 0.7189], ["O", 0.7812, 0.9703, 0.6914], ["Si", 0.1098, 0.2756, 0.0225], ["O", 0.4551, 0.2037, 0.7216], ["Si", 0.6209, 0.4061, 0.1466], ["Nb", 0.7641, 0.9811, 0.019], ["Si", 0.255, 0.1654, 0.5402], ["Si", 0.4024, 0.808, 0.1455], ["O", 0.9365, 0.3837, 0.7555], ["O", 0.8367, 0.4468, 0.4008], ["Si", 0.0243, 0.0794, 0.4679], ["Si", 0.8516, 0.1572, 0.3024], ["O", 0.2302, 0.976, 0.9399], ["Si", 0.1436, 0.9448, 0.3036], ["O", 0.537, 0.1481, 0.4498], ["O", 0.5502, 0.2212, 0.9134], ["Nb", 0.5904, 0.6786, 0.7908], ["O", 0.1546, 0.5344, 0.8316], ["O", 0.3212, 0.1287, 0.4367], ["Si", 0.6071, 0.1869, 0.0254], ["O", 0.943, 0.4623, 0.2223], ["O", 0.5114, 0.7429, 0.1095], ["O", 0.6919, 0.2914, 0.4389], ["O", 0.2946, 0.0932, 0.6417], ["Si", 0.6686, 0.1653, 0.4533], ["Si", 0.3098, 0.4079, 0.5026], ["O", 0.0756, 0.9788, 0.412], ["O", 0.7205, 0.8868, 0.9225], ["O", 0.7031, 0.6552, 0.9193], ["O", 0.9602, 0.1447, 0.3751], ["Si", 0.8515, 0.3006, 0.6954], ["Si", 0.825, 0.0794, 0.6317], ["O", 0.3174, 0.0767, 0.1021], ["O", 0.9622, 0.6127, 0.8315], ["O", 0.3454, 0.846, 0.8271], ["O", 0.6984, 0.894, 0.1205], ["O", 0.3237, 0.412, 0.802], ["O", 0.7288, 0.6725, 0.1001], ["O", 0.0806, 0.0167, 0.2018], ["Si", 0.2666, 0.8528, 0.9314], ["O", 0.539, 0.754, 0.9037], ["O", 0.7028, 0.7694, 0.7278], ["O", 0.2827, 0.291, 0.5533], ["O", 0.7936, 0.4824, 0.9102], ["O", 0.3401, 0.8524, 0.6034], ["O", 0.2607, 0.6912, 0.7256], ["O", 0.8669, 0.0915, 0.1913], ["O", 0.4588, 0.5859, 0.3149], ["O", 0.6469, 0.4917, 0.052], ["Si", 0.2128, 0.4641, 0.1139], ["Si", 0.4109, 0.4698, 0.2814], ["O", 0.101, 0.6312, 0.5442], ["O", 0.7228, 0.1246, 0.5634], ["Si", 0.0326, 0.711, 0.3113], ["O", 0.1154, 0.6147, 0.3369], ["O", 0.7362, 0.1116, 0.356], ["Nb", 0.643, 0.7658, 0.0287], ["O", 0.122, 0.1504, 0.5228], ["O", 0.5245, 0.3992, 0.7081], ["O", 0.8559, 0.81, 0.5828], ["O", 0.1563, 0.7748, 0.9049], ["O", 0.689, 0.5477, 0.7408], ["O", 0.8867, 0.5639, 0.0514], ["O", 0.4955, 0.0063, 0.6204], ["O", 0.1395, 0.3384, 0.912], ["O", 0.2766, 0.4791, 0.9983], ["Si", 0.8372, 0.4048, 0.2795], ["Si", 0.4311, 0.0486, 0.1614], ["Si", 0.7467, 0.8563, 0.638], ["Si", 0.2644, 0.0905, 0.9877], ["O", 0.8517, 0.2795, 0.269], ["O", 0.8603, 0.174, 0.7158], ["O", 0.7198, 0.1231, 0.9967], ["Nb", 0.8624, 0.514, 0.7835], ["Si", 0.7555, 0.568, 0.0102], ["O", 0.9312, 0.051, 0.5595], ["Nb", 0.9584, 0.698, 0.568], ["O", 0.3536, 0.751, 0.2532], ["O", 0.647, 0.8699, 0.5527], ["Si", 0.4345, 0.0838, 0.3914], ["O", 0.1695, 0.3382, 0.1184], ["O", 0.5007, 0.4142, 0.2056], ["O", 0.4584, 0.9608, 0.4177], ["Nb", 0.4881, 0.8733, 0.5355], ["Si", 0.9772, 0.562, 0.1445], ["O", 0.385, 0.4031, 0.3931], ["Si", 0.4477, 0.1697, 0.8481], ["O", 0.1958, 0.4643, 0.4681], ["O", 0.971, 0.6743, 0.2034], ["O", 0.4515, 0.1137, 0.2671], ["O", 0.4361, 0.0428, 0.8184], ["O", 0.4885, 0.7622, 0.6919], ["O", 0.2965, 0.4829, 0.2119], ["O", 0.2705, 0.9678, 0.2935], ["Si", 0.2254, 0.4419, 0.8842], ["O", 0.466, 0.576, 0.7721], ["O", 0.9271, 0.9905, 0.0129], ["O", 0.0955, 0.8236, 0.2861], ["Si", 0.3985, 0.6895, 0.3597], ["O", 0.2966, 0.6517, 0.4386], ["O", 0.0424, 0.7528, 0.6926], ["Si", 0.7684, 0.3822, 0.4931], ["Nb", 0.9962, 0.0854, 0.1047], ["O", 0.8821, 0.5845, 0.6309], ["O", 0.4538, 0.9248, 0.166], ["O", 0.529, 0.0948, 0.0796], ["Si", 0.42, 0.0785, 0.6899], ["O", 0.9847, 0.2357, 0.0607], ["O", 0.684, 0.452, 0.5602], ["O", 0.3315, 0.1814, 0.9163], ["O", 0.732, 0.3472, 0.7344], ["Si", 0.3564, 0.786, 0.714]]}, "run_times": ["r²SCAN and HSE06 on the channel's crystal in our DFT code (8 atoms): 8 s on 16 vCPUs (Intel Xeon).", "melt, quench and vibrations of the glass with PET-MAD, 6 runs (124 atoms): 2,899 to 3,081 s each on 4 vCPUs (AMD EPYC).", "r²SCAN relaxation of the glass in our DFT code, 6 runs (124 atoms): 140 to 520 s each on 16 vCPUs (AMD EPYC, Intel Xeon).", "levels of the glass in our DFT code, once with HSE06 and twice with dielectric-dependent PBE0, 6 runs (124 atoms): 265 to 949 s each on 16 vCPUs (AMD EPYC, Intel Xeon).", "melt and quench of the insulator on the channel with PET-MAD, 10 runs (273 atoms): 760 to 2,359 s each on 16 vCPUs (AMD EPYC, Intel Xeon).", "r²SCAN relaxation of the stack in our DFT code, 10 runs (369 atoms): 163 to 709 s each on 16 vCPUs (AMD EPYC, Intel Xeon)."]}